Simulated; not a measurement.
{"formula": "K2CuGa3Se6", "space_group": "C2/c", "property": "relaxed structure and ground state", "method": {"name": "PBE", "program": "VASP 6.6.1", "in_general": "The crystal is relaxed with density functional theory in VASP, a plane-wave PAW code, using PBE, a GGA functional, with spin. DFT starts from a learned potential's guess (PET-MAD or PET-OMat) where that lies near the starting structure, and from the starting structure too where the guess goes far. A few collinear magnetic orders are tried wherever a moment survives, and the relaxation keeps the starting symmetry unless such an order lowers it. All this is at 0 K, for perfectly ordered crystals, without zero-point energy, spin–orbit coupling, a Hubbard U or long-range dispersion forces. VASP gives the energies, forces and stresses, and our own optimiser moves the atoms and the cell, with the stress corrected for the finite cutoff."}, "structure": {"cell": {"a": 11.197, "b": 11.228, "c": 21.125, "beta": 97.69}, "sites": [["K", "8f", 0.0863, 0.1929, 0.0806], ["K", "8f", 0.1713, 0.4328, 0.4192], ["Cu", "8f", 0.2508, 0.313, 0.2502], ["Ga", "4e", 0, 0.0571, 0.25], ["Ga", "4e", 0, 0.5687, 0.25], ["Ga", "8f", 0.0334, 0.1873, 0.8806], ["Ga", "8f", 0.2175, 0.437, 0.6207], ["Se", "8f", 0.0889, 0.2987, 0.5506], ["Se", "8f", 0.1015, 0.4339, 0.1825], ["Se", "8f", 0.1138, 0.0573, 0.6803], ["Se", "8f", 0.1353, 0.192, 0.3176], ["Se", "8f", 0.1495, 0.3169, 0.8194], ["Se", "8f", 0.1902, 0.0756, 0.9496]], "relaxed_in": "PBE", "starting_structure": "a measured one from the Crystallography Open Database", "before_relaxation": {"space_group": "C2/c", "cell": {"a": 11.031, "b": 11.05, "c": 20.808, "beta": 97.71}, "sites": [["K", "8f", 0.0847, 0.1906, 0.0797], ["K", "8f", 0.1667, 0.4371, 0.4196], ["Cu", "8f", 0.2499, 0.3129, 0.2504], ["Ga", "4e", 0, 0.0569, 0.25], ["Ga", "4e", 0, 0.5678, 0.25], ["Ga", "8f", 0.0323, 0.1871, 0.8809], ["Ga", "8f", 0.2174, 0.4381, 0.6202], ["Se", "8f", 0.0854, 0.302, 0.5499], ["Se", "8f", 0.101, 0.4343, 0.1808], ["Se", "8f", 0.1129, 0.0582, 0.6795], ["Se", "8f", 0.1355, 0.1903, 0.3184], ["Se", "8f", 0.1479, 0.3168, 0.8204], ["Se", "8f", 0.1862, 0.0725, 0.9505]]}}, "values": {"volume_Å3_per_atom": 27.42, "density_g_per_cm3": 4.16, "formation_energy_eV_per_atom": -0.809, "band_gap_eV": 1.05, "least_direct_gap_eV": 1.05, "magnetic_order": "none"}, "measured": ["Measured at an unlisted temperature: a = 11.031 Å, b = 11.050 Å, c = 20.808 Å and β = 97.71° (Ma et al., Inorganic Chemistry, 2003; COD 4313156). The relaxed volume is 4.7% larger. In the measured cell, the relaxed fractional coordinates put every atom within 0.08 Å of its measured place."], "notes_on_the_results": {"notes": ["Relaxed K₂CuGa₃Se₆: space group C2/c, 48 atoms in the primitive cell, 27.42 Å³ per atom, 4.16 g/cm³", "Neighbours: K1 and K2 have 7 Se at 3.39 to 3.73 Å [1 more Se at 4.30 to 4.31 Å]. Cu has 4 Se (1 at 2.44, 1 at 2.45 and 2 at 2.46 Å) [CuSe₄ tetrahedron, angles 106 to 115°]. Ga1, Ga2, Ga3 and Ga4 have 4 Se at 2.43 to 2.47 Å [GaSe₄ tetrahedron, angles 103 to 117°]. Se1 and Se6 have 2 Ga at 2.47 Å (107° apart) and 3 K at 3.39 to 3.73 Å. Se2, Se3, Se4 and Se5 have 2 Ga at 2.43 to 2.46 Å, 1 Cu at 2.44 to 2.46 Å and 2 K at 3.40 to 3.50 Å. The shortest Ga–Ga distance is 3.87 Å, Cu–Ga 3.90 Å and K–K 3.95 Å.", "Formation energy: −0.809 eV per atom, from bcc K (space group Im-3m), fcc Cu (space group Fm-3m), α-Ga (space group Cmce) and trigonal Se (space group P3_121).", "Magnetism: no moments survive from a start with parallel spins.", "Band gap (PBE): 1.05 eV, direct, at Γ."]}, "run_times": {"this_calculation": ["The learned potential PET-MAD, first guess at the structure, which DFT may not use (48 atoms): 14 s on 4 vCPUs (AMD EPYC).", "VASP, PBE single point, 2 runs (48 atoms): 4.8 min (9 k-points, spin-polarised, light settings) and 5.3 min (18 k-points) on 32 vCPUs (Intel Xeon).", "The learned potential PET-OMat, finite-difference Hessian to precondition DFT's relaxation (48 atoms): 13 s on 4 vCPUs (AMD EPYC).", "VASP, PBE relaxation (48 atoms, 9 k-points, 4 steps): 11 min on 32 vCPUs (Intel Xeon).", "VASP, PBE single point with band energies (48 atoms, 9 k-points, bands at 53 k-points): 28 min on 32 vCPUs (AMD EPYC).", "Together these used 26 vCPU-hours."]}}